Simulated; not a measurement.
{"formula": "In2Se2S", "space_group": "I4_1md", "property": "point defect", "of": {"defect": "Ho on In's site"}, "method": {"name": "HSE06 supercell at one k-point, with the atoms held where r²SCAN+rVV10 left them after a search in PBEsol, and corrected for its size, with the 4f electrons of Ho held in the core, as many as Ho³⁺ has", "program": "VASP 6.6.1, with our DFT code for the band gap and the permittivities, and pydefect 0.10.1 for the correction", "known_error": "This sort of defect wasn't checked systematically, but donors' levels deeper than 0.1 eV were 0.3 eV from measured ones on average, and anion vacancies' 0.5 eV; any level at which the 4f shell of Ho gains or loses an electron is missing, and so is any charge that needs one; it binds localised holes less deeply than our study in r²SCAN, by up to 2 eV in the widest gaps."}, "notes": ["Charges from +2 to −2 were calculated, in a supercell of 50 atoms whose images lie 12.0 Å apart. There, at one mean-value k-point, away from Γ, VASP relaxed 19 defect structures with PBEsol, and then, with r²SCAN+rVV10, the best at each charge that the defect held. A relaxation stops, often at its first step in the second functional, once it is predicted to gain under 4 meV more in the first or 8 meV in the second, and that gain is counted. One that runs out of steps may have up to 50 meV left. The size correction (after Kumagai and Oba) uses a static permittivity of 7.1 to 8.3 by axis.", "An electron that might trap itself beside it wasn't sought. Only the nearest neighbours are listed, so longer bonds may be left out.", "The remaining notes are on the crystal's structure and ground state.", "The gap in r²SCAN+rVV10 is typically 20 to 30% too narrow, by our tests."], "caution": "Some of these results are doubtful; see the notes after them.", "values": {"host_band_gap_eV": 2.35, "stable_charges": [0, -2], "transition_levels": [{"charges": "0/-2", "above_valence_band_eV": 2.21, "below_conduction_band_eV": 0.14}]}, "structure": {"cell": {"a": 7.421, "c": 11.952}, "sites": [["In", "8b", 0, 0.2388, 0], ["Se", "8b", 0, 0.24, 0.2171], ["S", "4a", 0, 0, 0.6297]], "relaxed_in": "r²SCAN+rVV10", "starting_structure": "a calculated one from the Alexandria database"}, "ground_state": {"method": "r²SCAN+rVV10", "program": "our DFT code", "energy_above_hull_meV_per_atom": 86, "magnetic_order": "none"}, "notes_on_the_results": {"notes": ["VASP then ran HSE06 on four of the defect's structures and on the perfect cell, with the atoms held. Those are the states that were stable in r²SCAN or might become so, and the hybrid hasn't tested any other charge. The valence-band top is the perfect cell's highest level, moved by r²SCAN's step from its k-point to the true top, and the gap of 2.4 eV is HSE06's by our DFT code.", "As the Fermi level rises through the gap, the defect's charge goes from 0 to −2. (0/−2) lies 2.21 eV above the valence-band top and 0.14 eV below the conduction-band bottom. It takes more than one electron at once (negative U), and there the charge −1 lies 0.33 eV higher. No positive state was found to be stable in the gap (though the crossing (+1/0) lies only 0.08 eV inside the valence band).", "Counting from the valence-band top, the study from r²SCAN+rVV10's energies, in the same gap, has (+1/0) at 0.28 eV; (0/−2) at 2.07 eV. That study's energy at a charge of +1 isn't plain r²SCAN's, whose self-interaction tends to spread a carrier. The trapped hole's energy is taken from its orbital, as calculated in the same structure without that carrier.", "At a charge of 0, it has 1 S at 2.55 Å and 3 Se at 2.72 to 2.75 Å, where In had 1 S at 2.41 Å and 3 Se at 2.60 to 2.65 Å. At a charge of −2, it has 2 S at 2.57 to 2.69 Å and 3 Se at 2.79 to 2.98 Å, where In had 1 S at 2.41 Å and 3 Se at 2.60 to 2.65 Å, and lies 0.6 Å off the site, and one S atom has moved 1.6 Å towards the defect's site.", "At a charge of −2 at least one starting structure didn't settle, or rearranged the whole cell, and is left out. The 4f electrons of Ho are held in the core, so any band edge, level or trapping that they would bring is left out. That near the conduction-band bottom, and at so high a charge, (0/−2) may not lie in the gap at all, given the error of the correction for the cell's size."]}, "run_times": {"this_property": ["Our DFT code, r²SCAN single point, 2 runs (10 atoms): 5 s (3×3×3 k-mesh) and 13 s (5×5×5 k-mesh) on 4 vCPUs (Intel Xeon).", "Our DFT code, r²SCAN single point with band energies, 4 runs (10 atoms): from 9 s (3×3×3 k-mesh, bands at 8 k-points) to 32 s (3×3×3 k-mesh, bands at 42 k-points) on 4 vCPUs (Intel Xeon), summing to 72 s.", "Our DFT code, HSE06 single point with band energies (10 atoms, 3×3×3 k-mesh, bands at 2 k-points): 61 s on 16 vCPUs (AMD EPYC).", "Our DFT code, r²SCAN DFPT Γ-point phonons, permittivity and Born charges with their ground state (10 atoms, 75 k-points, further k-points of its own for the field's response): 85 s on 4 vCPUs (AMD EPYC 9R45).", "pydefect, finite-size charge corrections, 27 runs: 2 to 5 s each on 4 vCPUs, summing to 73 s.", "Its runs, timed or not, include those on the perfect crystal, and the semilocal search for the defect's structures."]}}